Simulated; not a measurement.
{"formula": "Tl2PbBe2F8", "space_group": "R-3m", "property": "relaxed structure and formation energy", "method": {"name": "r²SCAN+rVV10", "program": "dft", "known_error": "On layered crystals in our tests, it missed measured formation enthalpies by 0.08 eV per atom and volumes by 1.9% on average; but in 131 F-rich crystals, r²SCAN+rVV10, mostly without a U, made every volume smaller than the measured one, by 6% on average. Its competing phases and elements may have used any of our builds. Put on one zero, their energies agreed within 0.13 meV per atom in nine of ten, but about one magnetic run in fifty ended in another state."}, "notes": ["A learned potential took the relaxation's first steps, and DFT finished it. No distortion of lower symmetry was looked for, except any that an order of spins or orbitals brings, so the crystal may be unstable against one.", "The values with spin–orbit coupling rest on a further run, with no atom moved. All the others leave it out. In our tests on four compounds of Pb, formation energies lay 0.12 eV per atom below measured enthalpies on average without the coupling, and 0.03 below with it.", "The hull is built from a list of measured and predicted phases of these elements, in the same method. Most of those were relaxed by a learned potential and then loosely by DFT, which in a few left the potential's cell as it was.", "Without spin–orbit coupling, which lowers free atoms of Tl, Pb, Bi and Po, the cohesive energy is too high.", "A label such as F1 counts that element's sites, in the structure's order.", "The formation energy is relative to hcp Tl, fcc Pb, hcp Be and F₂ molecules.", "Our list of phases has no other structure of this formula, so none was compared.", "Without spin–orbit coupling, the gap in r²SCAN+rVV10 of a halide of Tl or Pb is typically about 10% too narrow.", "With spin–orbit coupling a gap in r²SCAN+rVV10 is usually too narrow, so it needn't be nearer the real one than the gap without."], "values": {"formation_energy_eV_per_atom": -2.861, "energy_above_hull_meV_per_atom": 0, "cohesive_energy_eV_per_atom": 4.61, "band_gap_eV": 5.0, "gap_is_direct": false, "least_direct_gap_eV": 5.14, "density_g_per_cm3": 6.99, "volume_Å3_per_atom": 14.37, "magnetic_order": "none", "formation_energy_with_spin_orbit_eV_per_atom": -2.801, "band_gap_with_spin_orbit_eV": 4.67, "least_direct_gap_with_spin_orbit_eV": 4.8, "dimensions_of_bonding": 2, "is_polar": false, "nearest_neighbours_Å": {"Be–F": 1.54, "Pb–F": 2.52, "Tl–F": 2.61}, "neighbours": {"Tl": "10 F (1 at 2.61, 6 at 2.88 and 3 at 3.09 Å)", "Pb": "6 F at 2.52 Å", "Be": "4 F (1 at 1.54 and 3 at 1.55 Å) [BeF₄ tetrahedron]", "F1": "1 Be at 1.54 Å and 1 Tl at 2.61 Å", "F2": "1 Be at 1.55 Å, 1 Pb at 2.52 Å and 3 Tl (2 at 2.88 and 1 at 3.09 Å)"}, "shortest_distances_of_other_pairs_Å": {"Pb–Be": 3.42, "Tl–Be": 3.46, "Tl–Tl": 3.56}, "lowest_mixture_of_other_formulas": [{"formula": "Tl2BeF4", "space_group": "Pnma", "share_of_atoms": 0.538, "formation_energy_eV_per_atom": -2.654, "structure_is_from": "the Materials Project"}, {"formula": "PbBeF4", "space_group": "P2_1/c", "share_of_atoms": 0.462, "formation_energy_eV_per_atom": -3.096, "structure_is_by_analogy": true}], "energy_above_that_mixture_meV_per_atom": -3}, "structure": {"cell": {"a": 5.449, "c": 21.794}, "sites": [["Tl", "6c", 0, 0, 0.205], ["Pb", "3a", 0, 0, 0], ["Be", "6c", 0, 0, 0.3952], ["F", "6c", 0, 0, 0.3245], ["F", "18h", 0.1546, 0.8454, 0.5807]], "relaxed_in": "r²SCAN+rVV10", "before_relaxation": {"source": "a calculated one, made by putting other elements into a structure from the Materials Project or the Crystallography Open Database and relaxing it with the learned potential PET-OMat", "space_group": "R-3m", "cell": {"a": 5.634, "c": 22.796}, "sites": [["Tl", "6c", 0, 0, 0.2111], ["Pb", "3a", 0, 0, 0], ["Be", "6c", 0, 0, 0.3918], ["F", "6c", 0, 0, 0.3234], ["F", "18h", 0.1525, 0.8475, 0.5853]]}}, "notes_on_the_results": {"notes": ["Through its 10 F, Tl shares faces with 3 Tl and 1 Pb, edges with 3 Pb and 3 Be, and corners with 6 Tl and 4 Be. Through its 6 F, Pb shares faces with 2 Tl, edges with 6 Tl, and corners with 6 Be. Through its 4 F, Be shares edges with 3 Tl, and corners with 4 Tl and 3 Pb.", "The strongest bonds, judged by their lengths, form layers, and the shortest contact between those is Tl–F at 3.09 Å.", "No moments survive from a start with parallel spins.", "The band gap is indirect, from a point near k = (0.04, 0.33, 0.73) to a point near k = (0.32, 0.3, 0.09). The least direct gap lies at a point near k = (0.32, 0.35, 0.59). Here k is in the reciprocal axes of the conventional cell."]}, "run_times": {"relaxation_and_ground_state": ["The learned potential PET-MAD, first guess at the structure, which DFT may not use (13 atoms): 16 s on 4 vCPUs (Intel Xeon).", "r²SCAN+rVV10 single point, 2 runs (13 atoms): 6 s (32 k-points) and 12 s (108 k-points, spin-polarised) on 4 vCPUs (AMD EPYC).", "r²SCAN+rVV10 relaxation, 2 runs (13 atoms): 6 s (196 k-points, 2 steps) and 8 s (108 k-points, 8 steps) on 16 vCPUs (AMD EPYC).", "r²SCAN+rVV10 single point with band energies, 2 runs (13 atoms, 108 k-points): 5 s (bands at 52 k-points) and 7 s (bands at 55 k-points) on 16 vCPUs (AMD EPYC).", "r²SCAN+rVV10 single point with band energies (13 atoms, 108 k-points, bands at 45 k-points): 14 s on 4 vCPUs (AMD EPYC).", "r²SCAN+rVV10+SOC single point with band energies, 2 runs (13 atoms, 32 k-points): 5 s (bands at 12 k-points) and 7 s (with a search for the band edges over many further k-points) on 16 vCPUs (AMD EPYC).", "Together these used 13 vCPU-minutes."]}}